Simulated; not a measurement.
{"formula": "BaBi2O5", "space_group": "Cmcm", "property": "plasma frequency and Fermi velocity", "method": {"name": "r²SCAN", "program": "The DFT code and BoltzTraP2 26.3.1", "known_error": "In our tests on 28 metals, its plasma frequencies missed the measured ones by 13% in the median and were mostly too high, most of all in the magnets Fe and FeSn, at 1.7 and 2.6 times the measured."}, "notes": ["BoltzTraP2 interpolated the bands from 13860 irreducible k-points. The sums over the Fermi surface are at 300 K, without spin–orbit coupling. The plasma frequency is Drude's, unscreened. All electrons are taken to have one mean free path λ, which isn't calculated. Correlations that make electrons heavier are left out."], "caution": "Some of these results are doubtful; see the notes after them.", "values": {"plasma_frequency_eV": 0.68, "rms_fermi_velocity_1e5_m_per_s": 2.81, "resistivity_times_mean_free_path_1e-16_ohm_m2": 334, "lowest_plasma_frequency_eV": 0.36, "highest_plasma_frequency_eV": 1.01, "resistivity_times_mean_free_path_along_best_axis_1e-16_ohm_m2": 165, "resistivity_times_mean_free_path_along_worst_axis_1e-16_ohm_m2": 945}, "structure": {"cell": {"a": 4.299, "b": 11.765, "c": 11.184}, "sites": [["Ba", "4c", 0, 0.0956, 0.25], ["Bi", "8f", 0, 0.3629, 0.0569], ["O", "4c", 0, 0.3268, 0.25], ["O", "8f", 0, 0.1778, 0.5104], ["O", "8f", 0, 0.4522, 0.611]], "relaxed_in": "r²SCAN", "starting_structure": "a calculated one from the Alexandria database"}, "ground_state": {"method": "r²SCAN", "program": "dft", "energy_above_hull_meV_per_atom": 79, "magnetic_order": "none"}, "notes_on_the_results": {"notes": ["The plasma frequency is 1.01 eV along c, 0.47 along b and 0.36 along a, with a root mean square of 0.68.", "The resistivity times λ is 165 × 10⁻¹⁶ Ω m² along c, 543 along b and 945 along a, with a harmonic mean of 334.", "In this method it has few carriers, whose number rests on a slight overlap of the bands, so these figures are only rough.", "The remaining notes are on the crystal's structure and ground state.", "Learned potentials relaxed some other structures of this formula and put them higher, and DFT didn't calculate them, so one may still be lower.", "The ground state's bands, in r²SCAN, touch or overlap only slightly, and that functional can close a real gap."]}, "run_times": {"this_property": ["r²SCAN single point with band energies, 29 runs (16 atoms, 180 k-points): from 12 s (bands at 66 k-points) to 63 s (bands at 1,260 k-points) on 16 vCPUs, summing to 20 min.", "BoltzTraP2, band interpolation and Boltzmann transport, 5 runs (16 atoms, 4 bands): from 3 s (66 irreducible k-points) to 39 s (2,502 irreducible k-points) on 4 vCPUs (AMD EPYC), summing to 55 s.", "BoltzTraP2, band interpolation and Boltzmann transport, 2 runs (16 atoms, 4 bands): 2.3 min (6,936 irreducible k-points) and 13 min (13,860 irreducible k-points) on 32 vCPUs.", "Together these used 14 vCPU-hours."]}}